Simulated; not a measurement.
{"formula": "CaZnBi2", "space_group": "I4/mmm", "property": "relaxed structure and formation energy", "method": {"name": "r²SCAN+rVV10", "program": "our DFT code"}, "notes": ["The hull is built from a list of measured and predicted phases of these elements, in the same method. Most of those were relaxed by a learned potential and then loosely by DFT, which in a few left the potential's cell as it was.", "Without spin–orbit coupling, which lowers free atoms of Tl, Pb, Bi and Po, the cohesive energy is too high.", "A label such as Bi1 counts that element's sites, in the structure's order.", "The formation energy is relative to fcc Ca, hcp Zn and rhombohedral Bi.", "Our list of phases has no other structure of this formula, so none was compared."], "structure": {"cell": {"a": 4.47, "c": 21.702}, "sites": [["Ca", "4e", 0, 0, 0.1191], ["Zn", "4d", 0, 0.5, 0.25], ["Bi", "4c", 0, 0.5, 0], ["Bi", "4e", 0, 0, 0.3322]], "relaxed_in": "r²SCAN+rVV10", "before_relaxation": {"source": "a calculated one, made by putting other elements into a structure from the Materials Project or the Crystallography Open Database and relaxing it with the learned potential PET-OMat", "space_group": "I4/mmm", "cell": {"a": 4.648, "c": 20.58}, "sites": [["Ca", "4e", 0, 0, 0.1296], ["Zn", "4d", 0, 0.5, 0.25], ["Bi", "4c", 0, 0.5, 0], ["Bi", "4e", 0, 0, 0.3365]]}}, "values": {"formation_energy_eV_per_atom": -0.46, "energy_above_hull_meV_per_atom": 44, "cohesive_energy_eV_per_atom": 2.71, "band_gap_eV": 0.0, "states_at_fermi_level_per_eV_per_atom": null, "unenhanced_sommerfeld_coefficient_mJ_per_K2_per_mol_of_atoms": null, "density_g_per_cm3": 8.02, "volume_Å3_per_atom": 27.1, "magnetic_order": "none", "formation_energy_with_spin_orbit_eV_per_atom": -0.442, "band_gap_with_spin_orbit_eV": 0.0, "states_at_fermi_level_with_spin_orbit_per_eV_per_atom": null, "dimensions_of_bonding": 3, "is_polar": false, "nearest_neighbours_Å": {"Zn–Bi": 2.86, "Bi–Bi": 3.16, "Ca–Bi": 3.33}, "neighbours": {"Ca": "8 Bi (4 at 3.33 and 4 at 3.42 Å) and 4 Zn at 3.62 Å [distorted cuboctahedron]", "Zn": "4 Bi at 2.86 Å, 4 Zn at 3.16 Å and 4 Ca at 3.62 Å", "Bi1": "4 Bi at 3.16 Å and 4 Ca at 3.42 Å", "Bi2": "4 Zn at 2.86 Å and 4 Ca at 3.33 Å"}, "lowest_mixture_of_other_formulas": [{"formula": "Ca9Zn4Bi9", "space_group": "Pbam", "share_of_atoms": 0.584, "formation_energy_eV_per_atom": -0.812, "structure_is_from": "the Materials Project"}, {"formula": "Bi", "share_of_atoms": 0.261}, {"formula": "Ca4Zn51", "space_group": "R-3", "share_of_atoms": 0.155, "formation_energy_eV_per_atom": -0.193, "structure_is_from": "the Materials Project"}], "energy_above_that_mixture_meV_per_atom": 44}, "notes_on_the_results": {"notes": ["DFT reaches this structure both by itself and after a learned potential has taken the relaxation's first steps. No distortion of lower symmetry was looked for, except any that an order of spins or orbitals brings, so the crystal may be unstable against one.", "The values with spin–orbit coupling rest on a further run, with no atom moved. All the others leave it out. In our tests on six compounds, our DFT code and VASP differed by 0.01 eV per atom on average in the coupling's effect on the formation energy. Its states at the Fermi level have no value with spin–orbit coupling, since the further runs, on their own k-points, don't agree well enough with the ground state.", "The relaxed crystal is itself among the listed phases, one built by analogy with a form of BaZnBi₂.", "No moments survive from a start with parallel spins.", "It has no gap, as the valence and conduction bands overlap, by at least 0.40 eV.", "With spin–orbit coupling it has no gap, as the valence and conduction bands overlap by at least 0.19 eV. Without it there is none, as they overlap by at least 0.40 eV. The two overlaps come from different k-points, so a change in them needn't all be the coupling's.", "No value is given for the states at the Fermi level or the Sommerfeld coefficient, since the k-mesh may be too coarse for them."], "on_the_method": {"known_error": "On compounds with a large volume per atom in our tests, it missed measured formation enthalpies by 0.06 eV per atom and volumes by 1.7% on average. Its competing phases and elements may have used any of our builds. Put on one zero, their energies agreed within 0.13 meV per atom in nine of ten, but about one magnetic run in fifty ended in another state."}}, "run_times": {"relaxation_and_ground_state": ["The learned potential PET-MAD, first guess at the structure, which DFT may not use (8 atoms): 18 s on 4 vCPUs (AMD EPYC).", "Our DFT code, r²SCAN+rVV10 single point, 5 runs (8 atoms): from 10 s (144 k-points, light settings) to 17 s (512 k-points) on 4 vCPUs, summing to 67 s.", "Our DFT code, r²SCAN+rVV10 relaxation (8 atoms, 243 k-points, 6 steps): 10 s on 16 vCPUs (AMD EPYC).", "Our DFT code, r²SCAN+rVV10 relaxation, 2 runs (8 atoms): 15 s (64 k-points, 5 steps) and 15 s (72 k-points, 4 steps) on 4 vCPUs (Intel Xeon).", "Our DFT code, r²SCAN+rVV10 single point with band energies, 2 runs (8 atoms, 243 k-points): 6 s (bands at 127 k-points) and 10 s (bands at 348 k-points) on 16 vCPUs (AMD EPYC).", "Our DFT code, r²SCAN+rVV10 single point with band energies, 2 runs (8 atoms, 243 k-points): 13 s (bands at 22 k-points) and 13 s (bands at 15 k-points) on 4 vCPUs (AMD EPYC).", "Our DFT code, r²SCAN+rVV10 single point with density of states (8 atoms, 147 k-points, 1,176-point k-mesh for the density of states): 14 s on 16 vCPUs (AMD EPYC).", "Our DFT code, r²SCAN+rVV10+SOC single point with density of states (8 atoms, 147 k-points, 1,176-point k-mesh for the density of states): 24 s on 16 vCPUs (AMD EPYC).", "Our DFT code, r²SCAN+rVV10+SOC single point with band energies (8 atoms, 147 k-points, bands at 11 k-points): 11 s on 16 vCPUs (AMD EPYC).", "Together these used 29 vCPU-minutes."]}}